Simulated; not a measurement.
{"formula": "LaMoRuP2", "space_group": "I-4m2", "property": "Bader charges", "method": {"name": "r²SCAN, with Bader's analysis of the density", "program": "our DFT code", "known_error": "In our tests on over 100 crystals, our DFT code's and VASP's mean charges of an element differed by 0.01 e in the median, and by about 0.3 e at most, in perchlorates, where our DFT code's match a calculation with all the electrons."}, "notes": ["A Bader charge is not an oxidation state: in a salt it's usually smaller, and in an alloy it also counts how the atoms share the space.", "Our own script averages the atoms' charges, and gives any maximum of the density on a bond between two like atoms of a non-metal or metalloid to those atoms.", "Electrons between the atoms, as in an electride, count as an atom's unless the density has a maximum there."], "values": {"mean_charges_e": {"La": 1.54, "Mo": 0.49, "Ru": -0.33, "P": -0.85}, "mean_basin_volumes_Å3": {"La": 21.5, "Mo": 15.5, "Ru": 17.2, "P": 18.4}}, "structure": {"cell": {"a": 4.178, "c": 10.416}, "sites": [["La", "2a", 0, 0, 0], ["Mo", "2c", 0, 0.5, 0.25], ["Ru", "2d", 0, 0.5, 0.75], ["P", "4e", 0, 0, 0.3551]], "relaxed_in": "r²SCAN", "starting_structure": "a calculated one from the Alexandria database"}, "ground_state": {"method": "r²SCAN", "program": "our DFT code", "energy_above_hull_meV_per_atom": 123, "magnetic_order": "none"}, "run_times": {"this_property": ["Our DFT code, r²SCAN single point with Bader charges (5 atoms, 972 k-points): 20 s on 4 vCPUs (Intel Xeon)."]}}